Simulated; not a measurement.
{"formula": "ZnAl4O7", "space_group": "C2/c", "property": "Seebeck coefficient against doping and temperature", "of": {"carriers": "holes"}, "method": {"name": "Boltzmann equation at a constant relaxation time, on r²SCAN's bands with spin–orbit coupling", "program": "The DFT code and BoltzTraP2 26.3.1", "known_error": "In our only tests with gaps over 1 eV in r²SCAN, on three oxides and TiCoSb, whose gaps reach 2.2 eV, it fell short of all 14 measured coefficients, typically by a third."}, "notes": ["BoltzTraP2 interpolated the bands from 108 k-points that symmetry leaves distinct, and misses further points near the edges by about 2 meV.", "Each mass is that of one parabolic band with as many holes and the same conductivity or Seebeck coefficient.", "The values without an axis are for grains of all orientations side by side. In so low a symmetry the axes are the conductivity's principal ones, which are found anew at each doping and temperature.", "While one sign of carrier conducts, the coefficient depends on how the relaxation time changes with energy, and not on its length. The second set of values has scattering in proportion to the density of states, which in doped crystals missed measurements by more, nearly always falling short, and sometimes had the wrong sign.", "Doping only moves the Fermi level in the static crystal's bands, which is crude at 10²¹ per cm³. Phonon drag and polarons are left out, and whether the crystal can be so doped or so heated isn't calculated.", "The remaining notes are on the crystal's structure and ground state.", "The gap in r²SCAN is typically 20 to 30% too narrow, by our tests."], "caution": "Some of these results are doubtful; see the notes after them.", "values": {"net_doping_per_cm3": [1e+18, 1e+19, 1e+20, 1e+21], "seebeck_coefficient_microvolt_per_K": {"300 K": [791, 593, 395, 200], "600 K": [852, 654, 456, 258], "900 K": [883, 685, 487, 288]}, "seebeck_coefficient_with_scattering_by_density_of_states_microvolt_per_K": {"300 K": [756, 558, 360, 172], "600 K": [858, 659, 461, 268], "900 K": [913, 715, 517, 321]}, "seebeck_coefficient_by_axis_microvolt_per_K": {"best conducting": {"300 K": [789, 591, 392, 194], "600 K": [870, 671, 473, 276], "900 K": [900, 701, 503, 305]}, "second": {"300 K": [792, 594, 396, 205], "600 K": [834, 636, 438, 238], "900 K": [861, 662, 464, 264]}, "third": {"300 K": [795, 597, 398, 200], "600 K": [848, 650, 451, 253], "900 K": [883, 685, 487, 289]}}, "conductivity_over_relaxation_time_1e18_per_ohm_m_s": {"300 K": [0.0018, 0.018, 0.18, 1.6], "600 K": [0.0011, 0.011, 0.11, 1.0], "900 K": [0.00081, 0.0081, 0.081, 0.78]}, "conductivity_over_relaxation_time_by_axis_1e18_per_ohm_m_s": {"best conducting": {"300 K": [0.0024, 0.024, 0.23, 2.1], "600 K": [0.0014, 0.014, 0.14, 1.4], "900 K": [0.0012, 0.012, 0.12, 1.2]}, "second": {"300 K": [0.0023, 0.023, 0.23, 2.0], "600 K": [0.0012, 0.012, 0.12, 1.2], "900 K": [0.00086, 0.0086, 0.085, 0.81]}, "third": {"300 K": [0.00089, 0.0089, 0.088, 0.78], "600 K": [0.0005, 0.005, 0.05, 0.47], "900 K": [0.00038, 0.0038, 0.038, 0.36]}}, "fermi_level_below_the_valence_band_top_eV": {"300 K": [-0.19, -0.14, -0.08, -0.01], "600 K": [-0.44, -0.32, -0.2, -0.08], "900 K": [-0.69, -0.51, -0.33, -0.15]}, "conductivity_mass_in_electron_masses": {"300 K": [15, 15, 15, 17], "600 K": [26, 26, 27, 28], "900 K": [35, 35, 35, 36]}, "seebeck_mass_in_electron_masses": {"300 K": [10, 10, 10, 9.6], "600 K": [8.1, 8.1, 8.0, 7.8], "900 K": [6.8, 6.8, 6.8, 6.7]}, "highest_power_factor_over_relaxation_time_1e10_W_per_m_K2_s": {"300 K": 6.4, "600 K": 6.7, "900 K": 6.5}, "doping_at_that_power_factor_per_cm3": {"300 K": 1e+21, "600 K": 1e+21, "900 K": 1e+21}, "seebeck_coefficient_at_that_power_factor_microvolt_per_K": {"300 K": 200, "600 K": 258, "900 K": 288}, "gap_of_these_bands_eV": 4.69}, "structure": {"cell": {"a": 12.597, "b": 8.923, "c": 5.134, "beta": 109.3}, "sites": [["Zn", "4e", 0, 0.18, 0.25], ["Al", "8f", 0.1127, 0.4368, 0.6646], ["Al", "8f", 0.1564, 0.087, 0.8236], ["O", "4e", 0, 0.4706, 0.25], ["O", "8f", 0.108, 0.2434, 0.61], ["O", "8f", 0.1091, 0.0705, 0.1068], ["O", "8f", 0.1957, 0.4419, 0.0324]], "relaxed_in": "r²SCAN", "starting_structure": "a guess, made by putting other elements into another crystal's structure, and relaxing or resizing it with learned potentials"}, "ground_state": {"method": "r²SCAN", "program": "dft", "energy_above_hull_meV_per_atom": 88, "magnetic_order": "none"}, "notes_on_the_results": {"notes": ["The holes are so heavy that they may hop rather than move in bands, which the calculation assumes.", "The bands have a gap of 4.69 eV, against a gap of 4.70 eV without spin–orbit coupling.", "Within 0.3 eV of their top, the valence bands have maxima at the zone-boundary point k = (0.5, 0.5, −0.5) (2 valleys), at a point near k = (0.02, 0.45, 0) (2 valleys), at Γ (one valley, 0.04 eV lower), at Γ (one valley, 0.10 eV lower) and further off at other points. Here k is in the reciprocal axes of the conventional cell. Valleys with a barrier of under 15 meV between them count as one.", "The highest power factor is sought among the dopings of 10¹⁷ to 10²¹ per cm³ that give the coefficient the carriers' own sign, and leave the Fermi level within 0.5 eV of the gap. At 300, 600 and 900 K it is still rising at one of those limits."]}, "run_times": {"this_property": ["r²SCAN+SOC single point with band energies, 3 runs (24 atoms, 36 k-points): from 14 s (bands at 32 k-points) to 28 s (bands at 68 k-points) on 16 vCPUs (AMD EPYC), summing to 66 s.", "BoltzTraP2, band interpolation and Boltzmann transport (24 atoms, 14 bands, 108 irreducible k-points): 7 s on 4 vCPUs (AMD EPYC).", "BoltzTraP2, band interpolation and search for valleys (24 atoms, 14 bands, 108 irreducible k-points): 3 s on 4 vCPUs (AMD EPYC).", "Together these used 18 vCPU-minutes."]}}